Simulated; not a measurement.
{"formula": "ScSnTaO6", "space_group": "P4_2nm", "property": "infrared spectrum", "method": {"name": "r²SCAN, from the harmonic vibrations at Γ and the Born charges", "program": "dft", "known_error": "In our tests of r²SCAN on 200 measured infrared and Raman lines of 41 crystals, half of the frequencies were within 1.6% and nine in ten within 7%, soft ones worst, but no intensity was compared with a measurement."}, "notes": ["By symmetry, the optical modes are 3B1 + 9B2, seen in Raman spectra alone; 8A1 + 14E, seen in both Raman and infrared spectra; and 3A2, seen in neither.", "Only a few kinds of bond are examined in naming a mode's motion, so it may also stretch others.", "The lines are at their harmonic, transverse frequencies. Stability away from Γ wasn't calculated. Intensities are areas, averaged over directions and for a mole of the formula as it's written. A relative one has the largest as 100, and is null where symmetry forbids the line. Brackets give the direction of the field that is absorbed. Only the main shares of the kinetic energy are given.", "The values leave out spin–orbit coupling.", "The remaining notes are on the crystal's structure and ground state.", "In a wide-gap oxide of Ti, V, Nb, Ta, Mo or W, the gap in r²SCAN is typically 0 to 15% below the measured edge of absorption, by our tests."], "values": {"infrared_active_lines": 22, "strongest_line_cm-1": 342, "its_intensity_km_per_mol": 3591, "total_intensity_km_per_mol": 11412, "highest_polar_longitudinal_frequency_cm-1": 801, "lines": [{"frequency_cm-1": 80, "symmetry": "E (⊥ c)", "relative_intensity": 0, "raman_active": true, "kinetic_energy": "Ta 70%, Sn 22%"}, {"frequency_cm-1": 130, "symmetry": "E (⊥ c)", "relative_intensity": 0, "raman_active": true, "kinetic_energy": "Sn 46%, Sc 41%"}, {"frequency_cm-1": 130, "symmetry": "B1", "relative_intensity": null, "raman_active": true, "kinetic_energy": "O 100%"}, {"frequency_cm-1": 135, "symmetry": "B2", "relative_intensity": null, "raman_active": true, "kinetic_energy": "Ta 55%, Sn 27%"}, {"frequency_cm-1": 200, "symmetry": "A2", "relative_intensity": null, "raman_active": false, "kinetic_energy": "O 100%"}, {"frequency_cm-1": 202, "symmetry": "E (⊥ c)", "relative_intensity": 6, "raman_active": true, "kinetic_energy": "Ta 47%, Sn 42%"}, {"frequency_cm-1": 223, "symmetry": "B2", "relative_intensity": null, "raman_active": true, "kinetic_energy": "Sn 51%, Ta 33%"}, {"frequency_cm-1": 229, "symmetry": "E (⊥ c)", "relative_intensity": 65, "raman_active": true, "kinetic_energy": "O 81%"}, {"frequency_cm-1": 230, "symmetry": "A2", "relative_intensity": null, "raman_active": false, "kinetic_energy": "O 100%"}, {"frequency_cm-1": 246, "symmetry": "E (⊥ c)", "relative_intensity": 5, "raman_active": true, "kinetic_energy": "Sc 42%, O 32%, Sn 17%"}, {"frequency_cm-1": 257, "symmetry": "A1 (∥ c)", "relative_intensity": 7, "raman_active": true, "kinetic_energy": "Ta 51%, Sn 42%"}, {"frequency_cm-1": 277, "symmetry": "E (⊥ c)", "relative_intensity": 11, "raman_active": true, "kinetic_energy": "O 85%"}, {"frequency_cm-1": 293, "symmetry": "E (⊥ c)", "relative_intensity": 3, "raman_active": true, "kinetic_energy": "O 74%, Sc 21%"}, {"frequency_cm-1": 304, "symmetry": "E (⊥ c)", "relative_intensity": 13, "raman_active": true, "kinetic_energy": "Sc 60%, Sn 19%, Ta 16%"}, {"frequency_cm-1": 321, "symmetry": "B1", "relative_intensity": null, "raman_active": true, "kinetic_energy": "O 100%"}, {"frequency_cm-1": 325, "symmetry": "B2", "relative_intensity": null, "raman_active": true, "kinetic_energy": "Sc 68%, O 19%"}, {"frequency_cm-1": 335, "symmetry": "A1 (∥ c)", "relative_intensity": 0, "raman_active": true, "kinetic_energy": "Sc 73%, Sn 15%"}, {"frequency_cm-1": 342, "symmetry": "A1 (∥ c)", "relative_intensity": 100, "raman_active": true, "kinetic_energy": "O 69%, Sc 17%"}, {"frequency_cm-1": 382, "symmetry": "B1", "relative_intensity": null, "raman_active": true, "kinetic_energy": "O 100%"}, {"frequency_cm-1": 409, "symmetry": "A2", "relative_intensity": null, "raman_active": false, "kinetic_energy": "O 100%"}, {"frequency_cm-1": 412, "symmetry": "E (⊥ c)", "relative_intensity": 1, "raman_active": true, "kinetic_energy": "O 94%"}, {"frequency_cm-1": 440, "symmetry": "E (⊥ c)", "relative_intensity": 0, "raman_active": true, "kinetic_energy": "O 99%"}, {"frequency_cm-1": 462, "symmetry": "B2", "relative_intensity": null, "raman_active": true, "kinetic_energy": "O 92%"}, {"frequency_cm-1": 466, "symmetry": "E (⊥ c)", "relative_intensity": 1, "raman_active": true, "kinetic_energy": "O 96%", "motion": "stretches Sn–O"}, {"frequency_cm-1": 482, "symmetry": "E (⊥ c)", "relative_intensity": 55, "raman_active": true, "kinetic_energy": "O 95%", "motion": "stretches Ta–O"}, {"frequency_cm-1": 508, "symmetry": "A1 (∥ c)", "relative_intensity": 0, "raman_active": true, "kinetic_energy": "O 99%"}, {"frequency_cm-1": 523, "symmetry": "E (⊥ c)", "relative_intensity": 25, "raman_active": true, "kinetic_energy": "O 97%", "motion": "stretches Sn–O and Ta–O"}, {"frequency_cm-1": 546, "symmetry": "A1 (∥ c)", "relative_intensity": 3, "raman_active": true, "kinetic_energy": "O 99%", "motion": "stretches Sn–O"}, {"frequency_cm-1": 549, "symmetry": "B2", "relative_intensity": null, "raman_active": true, "kinetic_energy": "O 96%"}, {"frequency_cm-1": 615, "symmetry": "E (⊥ c)", "relative_intensity": 21, "raman_active": true, "kinetic_energy": "O 97%", "motion": "stretches Sn–O and Ta–O"}, {"frequency_cm-1": 623, "symmetry": "B2", "relative_intensity": null, "raman_active": true, "kinetic_energy": "O 99%", "motion": "stretches Ta–O and Sn–O"}, {"frequency_cm-1": 625, "symmetry": "A1 (∥ c)", "relative_intensity": 0, "raman_active": true, "kinetic_energy": "O 100%", "motion": "stretches Ta–O"}, {"frequency_cm-1": 666, "symmetry": "B2", "relative_intensity": null, "raman_active": true, "kinetic_energy": "O 87%", "motion": "stretches Sn–O"}, {"frequency_cm-1": 676, "symmetry": "A1 (∥ c)", "relative_intensity": 2, "raman_active": true, "kinetic_energy": "O 99%", "motion": "stretches Sn–O"}, {"frequency_cm-1": 701, "symmetry": "B2", "relative_intensity": null, "raman_active": true, "kinetic_energy": "O 88%", "motion": "stretches Ta–O"}, {"frequency_cm-1": 798, "symmetry": "A1 (∥ c)", "relative_intensity": 0, "raman_active": true, "kinetic_energy": "O 100%", "motion": "stretches Ta–O"}, {"frequency_cm-1": 823, "symmetry": "B2", "relative_intensity": null, "raman_active": true, "kinetic_energy": "O 99%", "motion": "stretches Ta–O and Sn–O"}]}, "structure": {"cell": {"a": 4.769, "c": 9.457}, "sites": [["Sc", "2a", 0, 0, 0], ["Sn", "2a", 0, 0, 0.3318], ["Ta", "2a", 0, 0, 0.6678], ["O", "4c", 0.1896, 0.1896, 0.5038], ["O", "4c", 0.1945, 0.1945, 0.8228], ["O", "4c", 0.2036, 0.2036, 0.1693]], "relaxed_in": "r²SCAN", "starting_structure": "a calculated one from the Alexandria database"}, "ground_state": {"method": "r²SCAN", "program": "dft", "energy_above_hull_meV_per_atom": 36, "magnetic_order": "none"}, "notes_on_the_results": {"notes": ["The Born charges, as means over directions and each element's atoms, are 4.21 for Sc, 4.61 for Sn, 6.89 for Ta and −2.62 for O. A line's dipole needn't follow from the mean Born charges, since their principal values run from −4.38 to −1.33 for O."]}, "run_times": {"this_property": ["r²SCAN DFPT Γ-point phonons, permittivity and Born charges with their ground state (18 atoms, 75 k-points, further k-points of its own for the field's response): 27 s on 16 vCPUs (AMD EPYC)."]}}